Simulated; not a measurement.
{"formula": "Sc(H2PO4)3", "space_group": "R3c", "property": "Bader charges", "method": {"name": "r²SCAN, with Bader's analysis of the density", "program": "our DFT code", "known_error": "In our tests on over 100 crystals, our DFT code's and VASP's mean charges of an element differed by 0.01 e in the median, and by about 0.3 e at most, in perchlorates, where our DFT code's match a calculation with all the electrons."}, "notes": ["Sites are numbered by element in the order of the structure's list, and are given only where an element's atoms differ by 0.05 e or more.", "A Bader charge is not an oxidation state: in a salt it's usually smaller, and in an alloy it also counts how the atoms share the space.", "Our own script averages the atoms' charges, and gives any maximum of the density on a bond between two like atoms of a non-metal or metalloid to those atoms.", "The remaining notes are on the crystal's structure and ground state.", "The gap in r²SCAN is typically 20 to 30% too narrow, by our tests."], "structure": {"cell": {"a": 8.3, "c": 26.02}, "sites": [["Sc", "6a", 0, 0, -0.0006], ["H", "18b", -0.0162, 0.4967, 0.019], ["H", "18b", 0.0526, 0.2615, 0.7622], ["P", "18b", 0.0105, 0.3314, 0.5836], ["O", "18b", 0.0327, 0.5022, 0.9498], ["O", "18b", 0.0541, 0.2285, 0.544], ["O", "18b", 0.1604, 0.4371, 0.622], ["O", "18b", 0.1798, 0.3813, 0.8889]], "relaxed_in": "r²SCAN", "starting_structure": "a calculated one from the Materials Project"}, "values": {"mean_charges_e": {"Sc": 2.25, "H": 0.66, "P": 3.89, "O": -1.49}, "charges_of_unlike_sites_e": {"O1": -1.44, "O2": -1.54, "O3": -1.54, "O4": -1.45}, "mean_basin_volumes_Å3": {"Sc": 8.2, "H": 1.7, "P": 2.9, "O": 18.0}}, "ground_state": {"method": "r²SCAN", "program": "our DFT code", "energy_above_hull_meV_per_atom": 0, "magnetic_order": "none"}, "notes_on_the_results": {"notes": ["The basins leave out 6% of the cell, where the density is under 0.001 electrons per bohr³."]}, "run_times": {"this_property": ["Our DFT code, r²SCAN single point with Bader charges (44 atoms, 108 k-points): 22 s on 16 vCPUs (AMD EPYC)."]}}